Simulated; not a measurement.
{"formula": "La2AlVO6", "space_group": "P2_1/c", "property": "effective masses", "method": {"name": "r²SCAN+U without spin–orbit coupling or phonons, as the bare bands' conductivity masses, averaged over each edge's carriers at 300 K", "program": "The DFT code and BoltzTraP2 26.3.1"}, "notes": ["A carrier's mass is the harmonic mean over directions.", "The distance to the next band is the least at one k-point, among the states within 0.1 eV of the edge.", "The moments are held in their order, which a real crystal may have lost at 300 K. Another order, even of nearly the same energy, can halve or double a heavy mass.", "Values are capped at 50 mₑ. A heavier mass is only rough, and the interpolation's noise can make it far too light.", "These masses can depend strongly on the U, and with the same U two codes differed by a quarter in one of our tests. Real carriers in such a crystal may hop as small polarons, which are left out.", "Coordinates of k are in the reciprocal axes of the conventional cell.", "The remaining notes are on the crystal's structure and ground state.", "In our tests on oxides, the gap in r²SCAN with a U missed measured ones by 0.5 eV on average, and was about as often too wide as too narrow.", "r²SCAN+U can choose the wrong magnetic order, or give one to a crystal that really has none."], "caution": "Some of these results are doubtful; see the notes after them.", "structure": {"cell": {"a": 5.454, "b": 5.414, "c": 9.53, "beta": 124.85}, "sites": [["La", "4e", 0.2469, 0.0123, 0.7497], ["Al", "2a", 0, 0, 0], ["V", "2d", 0.5, 0, 0.5], ["O", "4e", 0.1974, 0.2394, 0.4672], ["O", "4e", 0.2266, 0.7302, 0.4669], ["O", "4e", 0.3028, 0.0043, 0.2398]], "relaxed_in": "r²SCAN+U (U = 1 eV on V)", "starting_structure": "a calculated one from the Alexandria database"}, "values": {"electron_mass_mₑ": 2.6, "electron_masses_by_direction_mₑ": {"along b": 1.4, "along a": 2.3, "normal to the ab plane": "over 50"}, "electron_density_of_states_mass_mₑ": 4.3, "effective_density_of_conduction_states_at_300_K_per_cm3": 2.3e+20, "conduction_bottom_at": "Γ", "distance_to_the_next_conduction_band_of_its_spin_eV": 1.04, "hole_mass_mₑ": 17, "hole_masses_by_direction_mₑ": {"at 4° from a": 15, "along b": 16, "at 4° from the normal to the ab plane": 21}, "hole_density_of_states_mass_mₑ": 9.1, "effective_density_of_valence_states_at_300_K_per_cm3": 6.9e+20, "valence_top_at": "zone-boundary point k = (0, 0, 0.5)", "distance_to_the_next_valence_band_of_its_spin_eV": 0.0}, "ground_state": {"method": "r²SCAN+U", "program": "dft", "energy_above_hull_meV_per_atom": 9, "magnetic_order": "antiferromagnetic"}, "notes_on_the_results": {"notes": ["The conduction band comes within 0.02 eV of its bottom at the zone-boundary point k = (0, 0, 0.5) too.", "Electrons, whose edge lies at Γ: 1.37 mₑ along b, 2.29 along a and 17000 normal to the ab plane, with a harmonic mean of 2.57. Their band comes within 0.02 eV of that edge at the zone-boundary point k = (0, 0, 0.5), where the gap counts as direct. Their density-of-states mass, with all bands and valleys, is 4.34 mₑ. At the edge's own wavevector, the next band of its spin lies 1.05 eV higher. Among the states within 0.1 eV of the edge, that vertical distance falls to about 1.04 eV.", "The gap of these bands, 1.29 eV, is well under HSE06's, 2.77, but HSE06 can overstate the gaps of such compounds, so either may be the nearer."], "on_the_method": {"known_error": "We have no test on magnets or on bands as narrow as its holes', whose masses depend strongly on the functional and the U, and whose real carriers often hop as small polarons."}}, "run_times": {"this_property": ["r²SCAN+U single point with band energies, 5 runs (20 atoms, 200 k-points, spin-polarised): from 41 s (bands at 110 k-points) to 88 s (bands at 320 k-points) on 16 vCPUs (AMD EPYC), summing to 5.2 min.", "BoltzTraP2, band interpolation and Boltzmann transport (20 atoms, 6 bands, 627 irreducible k-points): 10 s on 4 vCPUs (Intel Xeon).", "Together these used 83 vCPU-minutes."]}}